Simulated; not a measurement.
{"formula": "Ca3MgBr2Cl6", "space_group": "C2/m", "property": "orbital make-up of the electronic states", "method": {"name": "r²SCAN+rVV10, with Löwdin's projections of the states", "program": "our DFT code", "known_error": "In our tests on 61 crystals, our DFT code and VASP agreed within 0.05 eV on a centre and 1 point on a share nine times in ten, but another choice of orbitals often changes a share by 10 to 60% of itself, and typically moves a centre by 0.1 eV, or by 0.3 for an early metal's d and 0.7 for a metal's p."}, "notes": ["Our DFT code projects the states on free atoms' orbitals, made orthogonal by Löwdin's method, and our own script averages over energy, so counts and shares are approximate.", "A shell's centre is the mean energy of the middle 80% of its filled states, over all its element's atoms, and its marks are the means around their 10% and 90% points. Its count includes its share of the bonds, so a formally empty shell has one too.", "Energies are from the valence-band top, and states are counted down to −17 eV. A shell may have gaps between its marks, so its centre is a mean and needn't be a level. Weight in a distant band can pull a mark far out, and the centre too.", "The shares of the highest filled and the lowest empty state are means over any states that are degenerate with them. Those within 0.3 eV can differ, since a flatter band nearby can outweigh that state.", "The rest of the states lies in shells that aren't named, such as most elements' outer s, or in no orbital, as between the atoms. Most metals' empty p shells aren't projected on, so their neighbours' counts and shares take in part of that weight.", "The empty d shell of Ca is projected on for the shares, and not for the counts.", "The d shell of Ca is wide enough to take in part of the neighbours' states, so its weight in the filled states can be too high.", "These states are calculated without spin–orbit coupling, which would split Br 4p.", "The remaining notes are on the crystal's structure and ground state.", "The gap of a halide in r²SCAN+rVV10 is typically 25 to 35% too narrow, by our tests."], "values": {"filled_shells": {"Br 4p": {"electrons_per_atom": 5.7, "centre_eV": -0.91, "lower_mark_eV": -2.0, "upper_mark_eV": -0.2}, "Cl 3p": {"electrons_per_atom": 5.8, "centre_eV": -1.49, "lower_mark_eV": -2.6, "upper_mark_eV": -0.5}}, "shares_within_0.3_eV_of_the_valence_band_top_percent": {"Br 4p": 55, "Cl 3p": 43, "Ca 3d": 2, "the rest": 1}, "shares_within_0.3_eV_of_the_conduction_band_bottom_percent": {"Ca 3d": 67, "Cl 3p": 2, "Br 4p": 1, "the rest": 30}, "shares_of_the_highest_filled_state_percent": {"Br 4p": 59, "Cl 3p": 40, "the rest": 1}, "shares_of_the_lowest_empty_state_percent": {"Ca 3d": 62, "Cl 3p": 1, "the rest": 36}}, "structure": {"cell": {"a": 13.63, "b": 7.831, "c": 6.094, "beta": 92.88}, "sites": [["Ca", "2a", 0, 0, 0], ["Ca", "4f", 0.25, 0.25, 0.5], ["Mg", "2d", 0, 0.5, 0.5], ["Br", "4i", 0.1817, 0, 0.7924], ["Cl", "4i", 0.3421, 0, 0.2788], ["Cl", "8j", 0.0728, 0.2621, 0.2673]], "relaxed_in": "r²SCAN+rVV10", "starting_structure": "a calculated one from the Alexandria database"}, "ground_state": {"method": "r²SCAN+rVV10", "program": "our DFT code", "energy_above_hull_meV_per_atom": 37, "magnetic_order": "none"}, "run_times": {"this_property": ["Our DFT code, r²SCAN+rVV10 single point with density of states, 2 runs (12 atoms, 4×4×4 k-mesh, 576-point k-mesh for the density of states): 33 to 41 s each on 16 vCPUs (Intel Xeon).", "Of these, the runs added for the analysis of the shells (methods run: r²SCAN+rVV10) used 11 vCPU-minutes.", "Of these, the runs added for the analysis of the band edges (methods run: r²SCAN+rVV10) used 8.8 vCPU-minutes.", "A calculation may also rest on runs that weren't added for it."]}}